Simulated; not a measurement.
{"formula": "Ti3NiPt2Ga2Al", "space_group": "Amm2", "property": "plasma frequency and Fermi velocity", "method": {"name": "r²SCAN", "program": "The DFT code and BoltzTraP2 26.3.1", "known_error": "In our tests on 28 metals, its plasma frequencies missed the measured ones by 13% in the median and were mostly too high, most of all in the magnets Fe and FeSn, at 1.7 and 2.6 times the measured."}, "notes": ["BoltzTraP2 interpolated the bands from 378 irreducible k-points. The sums over the Fermi surface are at 300 K, without spin–orbit coupling. The plasma frequency is Drude's, unscreened. All electrons are taken to have one mean free path λ, which isn't calculated. Correlations that make electrons heavier are left out.", "These are the figures of the magnetic order that is given, and can change much with that order.", "The remaining notes are on the crystal's structure and ground state.", "r²SCAN can give a metal moments that are too large, or that the real one lacks, and can choose the wrong order."], "caution": "Some of these results are doubtful; see the notes after them.", "structure": {"cell": {"a": 3.04, "b": 12.381, "c": 7.128}, "sites": [["Ti", "2a", 0, 0, 0], ["Ti", "4d", 0, 0.191, 0.4405], ["Ni", "2a", 0, 0, 0.6273], ["Pt", "4e", 0.5, 0.1641, 0.1295], ["Ga", "4e", 0.5, 0.1354, 0.7597], ["Al", "2b", 0.5, 0, 0.3604]], "relaxed_in": "r²SCAN", "starting_structure": "a calculated one from the Open Quantum Materials Database"}, "values": {"plasma_frequency_eV": 2.63, "rms_fermi_velocity_1e5_m_per_s": 4.22, "resistivity_times_mean_free_path_1e-16_ohm_m2": 33.0, "lowest_plasma_frequency_eV": 0.66, "highest_plasma_frequency_eV": 4.46, "resistivity_times_mean_free_path_along_best_axis_1e-16_ohm_m2": 11.8, "resistivity_times_mean_free_path_along_worst_axis_1e-16_ohm_m2": 403}, "ground_state": {"method": "r²SCAN", "program": "dft", "energy_above_hull_meV_per_atom": 0, "magnetic_order": "antiferromagnetic", "kind_of_order_is_decided_in_this_method": false}, "notes_on_the_results": {"notes": ["The plasma frequency is 4.46 eV along a, 0.68 along c and 0.66 along b, with a root mean square of 2.63. On their own k-mesh, these sums have 0.22 states per eV and atom at the Fermi level.", "The resistivity times λ is 11.8 × 10⁻¹⁶ Ω m² along a, 294 along c and 403 along b, with a harmonic mean of 33.0.", "Its free electrons move almost only along one direction. Such a metal often opens a gap by a Peierls distortion, which needs a larger cell or less symmetry than the relaxation allows.", "The remaining notes are on the crystal's structure and ground state.", "The magnetic order is undecided, since the lowest states are too close to rank with confidence."]}, "run_times": {"this_property": ["r²SCAN single point with band energies, 5 runs (18 atoms, 330 k-points, spin-polarised): from 47 s (bands at 66 k-points) to 2.7 min (bands at 320 k-points) on 16 vCPUs (AMD EPYC), summing to 9.8 min.", "BoltzTraP2, band interpolation and Boltzmann transport, 3 runs (18 atoms, 18 bands): from 6 s (66 irreducible k-points) to 8 s (152 irreducible k-points) on 4 vCPUs (AMD EPYC), summing to 21 s.", "Together these used 2.6 vCPU-hours."]}}